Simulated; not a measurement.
{"material": "amorphous Si₆₁Sr₂₁Ge₁₈ oxide", "family": "silicate glasses and oxynitrides", "design": {"base": "Si", "second": "Ge", "second_percent": 18, "third": "Sr", "third_percent": 21, "fourth": null, "fourth_percent": 0, "nitrogen": 0}, "nominal_atomic_percent": {"Ge": 6.45, "O": 64.16, "Si": 21.86, "Sr": 7.53}, "method": "One cell of this glass, which learned potentials quenched from the melt and DFT then relaxed. One cell's values scatter about the glass's. Springs kept the hot anions from pairing. So fast a quench leaves more disorder than a real glass has, and the composition may really crystallise or unmix. VASP then calculated the cells in r²SCAN+rVV10 at one k-point, without spin. A cell counts as relaxed if no force is over 0.15 eV/Å. A learned potential proposes how the ions follow a strain or a field, and directions in which it slides are pinned. That can leave one cell's modulus a fifth too high. The moduli are Voigt's averages, an upper bound. Neighbours are counted within 1.32 times the cation's usual distance to its three nearest anions, and their means are over the cations. The mean bond length averages each kind of bond's median. The formation energy is from the elements' crystals and molecules, whose runs had their own cutoff and k-meshes, with no correction. The electrons' responses are plain r²SCAN's. The spectrum is of independent electrons on a finer mesh, with the empty bands raised by HSE06's shift. Tauc's line is fitted where α is 30,000 to 200,000 per cm, and no gap is given where it ends well below the cells' lowest transitions. The index is at 633 nm, from ε∞ in a finite field, with that spectrum's dispersion.", "check_against_measurements": {"summary": "Against measurements on dense films and bulk glasses of oxides and oxynitrides, this method's mean error, and its root-mean-square error in a change, were: density 1% low and 5% (45 cases); Young's modulus 18% low and 21% (29 cases); index 1% high and 3% (34 cases); dielectric constant κ 3% low and 37% (76 cases); Tauc gap 13% low and 23% (31 cases, and 1 with no value). Over amorphous materials of all sorts, they were 1% high and 2% for 50 bond lengths, and 1% high and 13% for 53 coordination numbers. No formation energy or thermal conductivity was compared.", "properties": {"density": {"bar": "met", "least_change_taken_as_resolved": "12%"}, "Young's modulus": {"bar": "missed, with an error in a change of 21% (23% among films), against a bar of 11% and 64% for predicting no change", "least_change_taken_as_resolved": "26%"}, "refractive index": {"bar": "missed, with an error in a change of 4.1% among films, against a bar of 3.5% and 19% for predicting no change", "least_change_taken_as_resolved": "7%"}, "dielectric constant κ": {"bar": "missed, with an error in a change of 37% (45% among films), against a bar of 15% and 90% for predicting no change", "least_change_taken_as_resolved": "57%"}, "Tauc gap": {"bar": "missed, with an error in a change of 23%, against a bar of 9% and 39% for predicting no change", "least_change_taken_as_resolved": "26%"}, "mean bond length": {"bar": "missed, with an error in a change of 2.7% among films, against a bar of 2% and 22% for predicting no change", "least_change_taken_as_resolved": "4%"}, "mean coordination number": {"bar": "missed, with an error in a change of 13% (15% among films), against a bar of 10% and 69% for predicting no change", "least_change_taken_as_resolved": "17%"}}}, "atoms_in_the_cell": {"Ge": 7, "O": 65, "Si": 22, "Sr": 7}, "density_g_per_cm3": 3.005, "mean_coordination": 4.556, "mean_bond_length_angstrom": 1.95, "formation_energy_ev_per_atom": -2.765, "static_dielectric_constant": 6.259, "refractive_index": 1.556, "tauc_gap_ev": 5.91, "electronic_dielectric_constant": 2.387, "hse06_gap_between_levels_at_gamma_ev": 5.036, "failures": ["It gave no elastic constants. They came out unstable, which this method's noise can cause."], "structure_from_the_learned_potential": {"cubic_cell_side_angstrom": 11.589, "positions_angstrom": {"Ge": [[0.51, 6.163, 5.373], [3.592, 10.02, 6.909], [11.033, 3.951, 3.302], [3.95, 3.511, 0.798], [3.772, 1.454, 7.047], [9.067, 10.207, 5.514], [6.679, 4.884, 5.311]], "O": [[0.013, 6.128, 9.139], [5.769, 11.565, 3.579], [9.913, 2.625, 3.449], [3.166, 11.142, 3.803], [2.867, 2.927, 7.083], [7.638, 1.624, 4.308], [2.511, 3.986, 11.413], [8.366, 10.697, 3.988], [5.519, 4.208, 1.161], [9.534, 2.562, 6.024], [4.696, 9.073, 10.938], [5.966, 9.301, 1.804], [0.039, 8.597, 10.238], [9.8, 10.916, 8.843], [3.156, 4.764, 2.205], [11.325, 7.203, 6.428], [4.715, 1.676, 8.55], [11.305, 3.941, 7.529], [3.998, 11.493, 10.415], [5.613, 5.08, 3.864], [11.053, 4.864, 4.777], [0.517, 11.041, 11.033], [10.408, 0.148, 1.332], [11.05, 8.433, 2.655], [8.964, 7.085, 1.357], [7.988, 8.918, 6.009], [0.073, 6.425, 0.178], [7.312, 6.467, 5.734], [3.353, 2.303, 1.999], [8.112, 4.156, 4.688], [4.677, 2.42, 11.065], [0.796, 1.916, 0.346], [2.438, 8.856, 6.385], [6.058, 8.027, 4.2], [0.287, 3.642, 10.016], [5.907, 4.195, 6.648], [8.913, 4.858, 11.573], [7.128, 5.772, 9.835], [9.447, 4.6, 9.131], [2.909, 3.34, 4.484], [9.466, 7.07, 10.207], [1.867, 5.127, 6.087], [2.287, 9.615, 9.73], [5.825, 6.746, 1.829], [2.795, 0.002, 7.251], [4.824, 10.255, 5.692], [10.889, 1.253, 7.541], [10.264, 1.284, 10.647], [1.493, 6.938, 4.157], [8.883, 9.535, 1.535], [8.666, 7.879, 3.742], [8.573, 11.58, 6.52], [8.428, 1.28, 8.847], [0.952, 3.337, 2.742], [10.763, 10.076, 5.66], [4.503, 9.698, 8.369], [8.401, 11.118, 11.173], [2.358, 1.912, 9.84], [4.602, 1.251, 5.539], [7.785, 0.403, 1.925], [10.405, 5.04, 2.138], [7.707, 4.97, 2.258], [3.802, 8.119, 2.937], [1.867, 9.195, 0.756], [0.7, 2.597, 5.656]], "Si": [[11.086, 4.596, 8.978], [8.664, 5.63, 10.16], [5.39, 8.124, 2.686], [8.901, 11.095, 1.181], [9.517, 8.256, 2.385], [8.77, 2.718, 4.597], [11.353, 0.701, 0.114], [11.121, 7.036, 10.455], [9.159, 0.323, 10.003], [9.023, 5.466, 1.46], [7.357, 0.263, 3.488], [11.02, 2.623, 6.659], [4.498, 11.46, 4.613], [2.046, 3.535, 5.835], [6.111, 5.208, 2.293], [3.909, 9.903, 9.866], [7.533, 7.825, 4.892], [1.471, 2.903, 10.799], [9.452, 0.515, 7.721], [2.559, 3.433, 2.914], [1.189, 9.56, 10.966], [3.916, 1.472, 9.994]], "Sr": [[1.731, 6.884, 1.722], [1.063, 9.473, 4.108], [0.223, 9.045, 7.69], [3.927, 10.546, 1.472], [3.711, 6.862, 5.072], [6.688, 3.565, 8.743], [6.855, 8.144, 11.423]]}}, "structure_relaxed_by_dft": {"cubic_cell_side_angstrom": 11.538, "positions_angstrom": {"Ge": [[0.533, 6.156, 5.16], [3.503, 9.993, 6.953], [10.973, 3.751, 3.099], [3.882, 3.547, 0.77], [3.731, 1.463, 7.011], [9.088, 10.135, 5.545], [6.6, 4.841, 5.306]], "O": [[0.032, 6.245, 9.109], [5.765, 11.413, 3.611], [9.875, 2.478, 3.563], [3.142, 11.154, 3.801], [2.793, 2.922, 7.029], [7.578, 1.551, 4.365], [2.47, 4.039, 11.308], [8.392, 10.593, 4.002], [5.413, 4.323, 1.117], [9.419, 2.613, 6.107], [4.72, 9.069, 10.935], [6.082, 9.34, 1.785], [0.046, 8.619, 10.312], [9.745, 10.857, 8.851], [3.018, 4.626, 2.221], [11.202, 6.978, 6.336], [4.666, 1.678, 8.511], [11.275, 4.046, 7.429], [3.982, 11.499, 10.438], [5.561, 5.103, 3.836], [11.03, 5.043, 4.25], [0.527, 11.096, 10.945], [10.387, 0.081, 1.355], [11.107, 8.333, 2.681], [9.101, 6.858, 1.469], [8.019, 8.842, 6.066], [0.106, 6.372, 0.235], [7.256, 6.412, 5.75], [3.382, 2.195, 1.878], [8.02, 4.104, 4.657], [4.659, 2.532, 10.942], [0.699, 2.01, 0.311], [2.363, 8.796, 6.475], [6.136, 8.056, 4.188], [0.253, 3.717, 9.901], [5.796, 4.161, 6.634], [8.536, 4.914, 11.371], [7.058, 5.993, 9.54], [9.41, 4.746, 9.008], [2.905, 3.06, 4.433], [9.432, 7.134, 10.232], [1.865, 5.061, 5.815], [2.303, 9.594, 9.733], [5.964, 6.779, 1.823], [2.708, 0.036, 7.21], [4.703, 10.095, 5.668], [10.82, 1.337, 7.622], [10.083, 1.289, 10.682], [1.602, 7.102, 4.156], [8.92, 9.362, 1.558], [8.729, 7.787, 3.805], [8.599, 0.004, 6.499], [8.302, 1.226, 8.859], [0.937, 2.986, 2.747], [10.781, 9.98, 5.702], [4.505, 9.756, 8.373], [8.343, 10.936, 11.175], [2.309, 1.933, 9.798], [4.669, 1.174, 5.583], [7.784, 0.333, 1.958], [10.255, 4.382, 1.664], [7.668, 4.818, 2.245], [3.911, 8.151, 2.882], [1.875, 9.294, 0.823], [0.598, 2.602, 5.593]], "Si": [[11.041, 4.714, 8.873], [8.553, 5.756, 9.982], [5.506, 8.155, 2.662], [8.89, 10.936, 1.232], [9.576, 8.095, 2.435], [8.695, 2.669, 4.648], [11.258, 0.746, 0.125], [11.087, 7.059, 10.501], [9.039, 0.272, 10.013], [8.944, 5.252, 1.348], [7.348, 0.196, 3.521], [10.934, 2.664, 6.677], [4.484, 11.364, 4.633], [2.008, 3.457, 5.719], [6.105, 5.216, 2.28], [3.917, 9.91, 9.88], [7.569, 7.764, 4.929], [1.409, 2.963, 10.713], [9.402, 0.538, 7.751], [2.531, 3.216, 2.874], [1.199, 9.616, 10.964], [3.871, 1.512, 9.955]], "Sr": [[1.81, 6.942, 1.739], [1.085, 9.574, 4.082], [0.163, 8.756, 7.682], [3.997, 10.563, 1.509], [3.776, 7.026, 5.092], [6.464, 3.656, 8.822], [6.93, 8.24, 11.334]]}}, "run_times": ["melt and quench on the learned potential PET-MAD-S 1.6 (with VASP's single points, to correct its pressure), 6 runs (100 to 101 atoms): 5,412 to 9,518 s each on 4 vCPUs (AMD EPYC).", "r²SCAN+rVV10 relaxation in VASP, 6 runs (100 to 101 atoms): 281 to 3,084 s each on 16 vCPUs (AMD EPYC, Intel Xeon).", "r²SCAN response to a field in VASP, 4 runs (100 to 101 atoms): 821 to 1,958 s each on 16 vCPUs (AMD EPYC, Intel Xeon).", "r²SCAN+rVV10 force constants in VASP, 4 runs (100 to 101 atoms): 883 to 1,599 s each on 16 vCPUs (AMD EPYC, Intel Xeon).", "r²SCAN+rVV10 elastic constants in VASP, 5 runs (100 to 101 atoms): 788 to 1,385 s each on 16 vCPUs (AMD EPYC).", "HSE06 levels in VASP, 4 runs (100 to 101 atoms): 141 to 215 s each on 16 vCPUs (AMD EPYC).", "r²SCAN optical spectrum in VASP, 4 runs (100 to 101 atoms): 395 to 768 s each on 16 vCPUs (AMD EPYC).", "r²SCAN response to a field in VASP (again, by damped steps, as the Born charges had missed their sum rule), 3 runs (100 to 101 atoms): 2,199 to 8,484 s each on 16 vCPUs (AMD EPYC).", "r²SCAN+rVV10 elastic constants in VASP, with no result: 982 s on 16 vCPUs (AMD EPYC)."]}